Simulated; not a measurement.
{"subject": "A step of wet etching: the Hf–O bond of Hf(OH)₃–OHf(OH)₃, attacked in water by OH⁻, with 6 further water molecules", "context": "The cluster is a free molecule that stands for one site of HfO₂, with no lattice to hold it. A metal starts with at most four neighbours here, fewer than it has in many solids, and so may react far more easily than its film. Its levels include its uptake of water, which is taken to be fast, so they aren't like for like with a nonmetal's. It can take up only the case's own few waters, which it shares with any second metal, so it may still have too few. The etchant is met in TMAH, KOH and ammonia baths. Clusters and etchants are crossed systematically, so this needn't be a workable etch, and one step's rate isn't a film's etch rate.", "cluster_smiles": "[OH][Hf]([OH])([OH])[O:2][Hf:1]([OH])([OH])[OH]", "etchant_smiles": "[OH-:3]", "numbered_atoms": "1 is the centre, 2 leaves it, and 3 or an atom like it attacks. Protons on N, O, S and halogens are free to move, so the names are of the starting forms.", "total_charge": -1, "method": {"search": "A learned potential (OrbMol-v2), with a correction for the solvent that we fitted to DFT, searched at random for the complexes, intermediates and saddles, with protons passing directly or by way of the other molecules. It kept only paths on which the named etchant breaks the named bond, though a water may bind the centre too, and which leave the cluster's other bonds whole. So an attack by another of the molecules, on another bond or on a capping group may be faster. It also left out structures with a further bridge to a metal, which can be much lower. Most of that search ran on a quicker network that we taught to copy the potential, which then refined the lowest. A second search tried more of the waters on each metal, and other ways of sharing them and their protons, at the minima and saddles of the likelier paths, and a third did so again at those that then seemed to decide the barrier. DFT converged those that seemed clearly lower, and ωB97M-V chose among them. B3LYP-D4 binds each of a metal's ligands about 10 kJ/mol more weakly than ωB97M-V. That, and its liking for H₃O⁺, were then allowed for in choosing those forms, the paths and the side wells. All structures are closed shells, so no path by way of radicals, or of the solid's own electrons and holes, was searched.", "structures_and_vibrations": "B3LYP-D4 in PySCF, in a C-PCM continuum of water with SMD's radii (but at least 2 Å for metals), then converged the lowest candidates, followed each saddle downhill to both its ends by relaxations in short steps, and gave the vibrations, by differences of its forces. Its basis is def2-SVP on H to F, and def2-TZVP on heavier atoms without the main groups' f functions, with diffuse functions on N, chalcogens and halogens. Every structure, vibration and energy here is from DFT or beyond. ", "energies": "Final energies are single points by PySCF, in the def2-TZVPD basis with density fitting, in SMD's continuum of water at 25 °C, with SMD18's radii for Br and I and at least 2 Å for each metal. Elements past Kr have def2's scalar-relativistic core potentials, and there is no other relativity, no spin–orbit coupling and no counterpoise correction. The second continuum is C-PCM, with 1.2 times the van der Waals radii (1.32 Å for H, and at least 2.4 Å for metals) and no surface tensions. The values in a vacuum are on the same structures. There most ions with two or more negative charges don't bind their last electrons, which only the basis holds in. CCSD(T) is a composite estimate of its basis limit in a vacuum, with ωB97M-V's solvation energy added: Hartree–Fock in quadruple zeta, MP2's correlation extrapolated from triple and quadruple zeta (both by PySCF), and Psi4's DLPNO-CCSD(T) less its local MP2 in triple zeta, with its normal cut-offs, but for a tight one on pairs and looser ones on triples. The bases are jun-cc-pV(n+d)Z for H, B to F and Al to Cl, cc-pwCVnZ for the d block, and aug-cc-pwCVnZ less its highest diffuse shell for the heavier p block, with core potentials from Cu on. The d block's outer cores and the heavier p block's d shells are correlated, and other cores are frozen. On 14 small reactions of ours, the local approximation was 0.014 eV (0.6% of their mean size) from canonical CCSD(T) on average, and at most 0.04 eV (3%), and bound every complex a little too weakly.", "charges_and_bond_orders": "Charges, Wiberg's bond orders (both in intrinsic atomic orbitals) and frontier levels are ωB97M-V's in SMD. Atoms are numbered by their lines in that point's own structure, and angles are in degrees.", "free_energies": "A free energy adds to each method's energy the zero-point and thermal terms of a rigid rotor and harmonic oscillator, with Grimme's free-rotor entropy for soft modes, at 1 mol/L. Each state is the lowest arrangement that was found for it, with no symmetry number or entropy of conformers, so values are for one bond. Changes of conformer and of hydrogen bonds, the moves of protons away from an intermediate's centre or within the reactants' and products' complexes, and a metal's uptake of water are all taken to be fast.", "barriers_and_rates": "The barrier is the largest rise in free energy along the path, from the separate reactants, their complex, or any intermediate that is reached before that rise's top. B3LYP-D4, with estimated thermal terms, judges which minima off the path are so reached. But where such a minimum seemed deep enough to raise the barrier, and its way in lay within about 30 kJ/mol of that top, ωB97M-V at 25 °C settles it for all methods. Every method's barrier is along the path that is lowest by ωB97M-V, which needn't be its own lowest. Rates are Eyring's, with no tunnelling or recrossing. The continuum is that of pure water at 25 °C at every temperature, which is a rough stand-in for a hot or concentrated bath, and its own entropy is counted in the energy. Bringing molecules together costs a gas's entropy here, so a barrier from the separate reactants probably grows too fast with temperature, by roughly 15 kJ/mol in 100 K, and these rates give no reliable activation energy."}, "known_errors": "These calculations missed their check against measurements, in every method. On 31 measured rates of molecules in water, ωB97M-V's barriers are 13 kJ/mol (17%) off on average, which is over a hundredfold in rate. It orders 49 of 53 clearly different pairs of molecules' rates rightly, but its differences are about as far off as the measured ones are large. Against 19 etch rates of Si, Ge and their compounds, each taken as one site's barrier, it's 27 kJ/mol (30%) off, and orders only 16 of 21 clear pairs rightly, so it doesn't predict selectivities. Its 22 activation energies are 30 kJ/mol (51%) too low on average. No molecule tested an oxidation, fluoride's attack on Si, or any bond of Si or Ge but Si–O, and nothing tested HfO₂, ZrO₂, a low-k film or any III–V compound but AlN. For metals, ωB97M-V's barriers are 15 kJ/mol (29%) too low on average for eight exchanges on dissolved Al and Ga. Against nine etch rates of metals' oxides they are 44 (54%) too low, and order only 8 of 14 clear pairs rightly. Water's own path also runs in such a bath, so a barrier above water's doesn't mean that this etchant slows the step. In our own tests, three new searches in place of the one, with an earlier and less thorough way of following them up, moved 102 barriers by 4 kJ/mol (6%) on average, 13 of them by over 10, and by at most 26. Converging and vibrating the structures again in a triple-zeta basis on every atom moved 21 smaller cases' barriers by 1.2 kJ/mol (1.4%) on average, and by at most 4. The forces leave out the grid's response. Adding it, on a finer grid, moved 34 structures' free energies by 0.3 kJ/mol on average (0.4% of a typical barrier), and by at most 3.", "separate_reactants": {"about": "The zero of every level is the cluster alone at 1 mol/L, and the etchant together with its waters at 1 mol/L, each in the continuum. Its metal has taken up no more water there, so the other levels include any that it then binds. The etchant's waters are arranged as in a further search, for forms with fewer hydrogen bonds, whose softer vibrations lower the free energy. ", "cluster": {"centre": "Hf6", "centre's_charge": 1.86, "centre's_neighbours": [{"atoms": "Hf6–O5", "group": "O(Hf), which leaves", "length_ang": 1.968, "bond_order": 0.92, "charge": -0.86, "hydrogen_bonds_accepted": 0}, {"atoms": "Hf6–O7", "group": "OH", "length_ang": 1.984, "bond_order": 0.88, "charge": -0.87, "hydrogen_bonds_accepted": 0, "angle_from_the_leaving_atom": 113}, {"atoms": "Hf6–O8", "group": "OH", "length_ang": 2.009, "bond_order": 0.8, "charge": -0.87, "hydrogen_bonds_accepted": 1, "angle_from_the_leaving_atom": 103}, {"atoms": "Hf6–O9", "group": "OH", "length_ang": 1.998, "bond_order": 0.85, "charge": -0.88, "hydrogen_bonds_accepted": 0, "angle_from_the_leaving_atom": 109}], "highest_filled_eV": -10.87, "lowest_empty_eV": 0.514}, "etchant_with_its_waters": {"molecules": "OH⁻ + 6 H₂O", "highest_filled_eV": -10.06}}, "mechanism": "hydrolysis, in which the metal's uptake of water isn't counted as a step of its own", "lowest_path_found": [{"point": "the reactants' complex", "molecules": "Hf₂H₁₃O₁₁⁻ + 3 H₂O", "free_energy_at_25_C_kJ_per_mol": {"ωB97M-V": -157.0, "PBE0-D3(BJ)": -120.3, "r²SCAN-D4": -142.9, "LC-ωPBE-D3(BJ)": -148.0, "ωB97M-V in C-PCM": -208.4}, "energy_without_thermal_terms_by_ωB97M-V_kJ_per_mol": -260.3, "centre": "Hf6", "centre's_charge": 1.71, "centre's_neighbours": [{"atoms": "Hf6–O5", "group": "OH(Hf), which leaves", "length_ang": 2.175, "bond_order": 0.47, "charge": -0.83, "hydrogen_bonds_accepted": 0}, {"atoms": "Hf6–O7", "group": "OH₂", "length_ang": 2.324, "bond_order": 0.31, "charge": -0.73, "hydrogen_bonds_accepted": 0, "angle_from_the_leaving_atom": 81}, {"atoms": "Hf6–O8", "group": "OH", "length_ang": 2.035, "bond_order": 0.8, "charge": -0.89, "hydrogen_bonds_accepted": 0, "angle_from_the_leaving_atom": 165}, {"atoms": "Hf6–O9", "group": "OH", "length_ang": 2.027, "bond_order": 0.81, "charge": -0.88, "hydrogen_bonds_accepted": 0, "angle_from_the_leaving_atom": 97}, {"atoms": "Hf6–O13", "group": "OH", "length_ang": 2.08, "bond_order": 0.67, "charge": -0.88, "hydrogen_bonds_accepted": 1, "angle_from_the_leaving_atom": 87}, {"atoms": "Hf6–O14", "group": "OH", "length_ang": 2.134, "bond_order": 0.54, "charge": -0.84, "hydrogen_bonds_accepted": 2, "angle_from_the_leaving_atom": 82}]}, {"point": "saddle 1", "what": "Between the two ends of its descents, Hf6–O5 breaks.", "unstable_mode_per_cm": "74i", "that_mode_mostly_changes": ["O5–Hf6"], "free_energy_at_25_C_kJ_per_mol": {"ωB97M-V": -106.1, "PBE0-D3(BJ)": -70.1, "r²SCAN-D4": -96.4, "LC-ωPBE-D3(BJ)": -94.7, "ωB97M-V in C-PCM": -166.4}, "energy_without_thermal_terms_by_ωB97M-V_kJ_per_mol": -210.2, "centre": "Hf6", "centre's_charge": 1.71, "centre's_neighbours": [{"atoms": "Hf6–O5", "group": "OH(Hf), which leaves", "length_ang": 2.99, "bond_order": 0.1, "charge": -0.85, "hydrogen_bonds_accepted": 1}, {"atoms": "Hf6–O7", "group": "OH", "length_ang": 2.123, "bond_order": 0.55, "charge": -0.85, "hydrogen_bonds_accepted": 2, "angle_from_the_leaving_atom": 79}, {"atoms": "Hf6–O8", "group": "OH", "length_ang": 2.047, "bond_order": 0.78, "charge": -0.89, "hydrogen_bonds_accepted": 0, "angle_from_the_leaving_atom": 142}, {"atoms": "Hf6–O9", "group": "OH", "length_ang": 2.042, "bond_order": 0.79, "charge": -0.89, "hydrogen_bonds_accepted": 0, "angle_from_the_leaving_atom": 132}, {"atoms": "Hf6–O13", "group": "OH₂", "length_ang": 2.3, "bond_order": 0.33, "charge": -0.74, "hydrogen_bonds_accepted": 0, "angle_from_the_leaving_atom": 67}, {"atoms": "Hf6–O14", "group": "OH", "length_ang": 2.046, "bond_order": 0.75, "charge": -0.91, "hydrogen_bonds_accepted": 0, "angle_from_the_leaving_atom": 75}, {"atoms": "Hf6–O16", "group": "OH₂", "length_ang": 2.319, "bond_order": 0.32, "charge": -0.75, "hydrogen_bonds_accepted": 0, "angle_from_the_leaving_atom": 55}]}, {"point": "the products' complex", "molecules": "HfH₈O₆ + HfH₇O₆⁻ + 2 H₂O", "free_energy_at_25_C_kJ_per_mol": {"ωB97M-V": -134.4, "PBE0-D3(BJ)": -101.9, "r²SCAN-D4": -125.5, "LC-ωPBE-D3(BJ)": -127.9, "ωB97M-V in C-PCM": -189.8}, "energy_without_thermal_terms_by_ωB97M-V_kJ_per_mol": -228.2, "centre": "Hf6", "centre's_charge": 1.7, "centre's_neighbours": [{"atoms": "Hf6–O5", "group": "OH(Hf), which leaves", "length_ang": 6.524, "bond_order": 0, "charge": -0.89, "hydrogen_bonds_accepted": 0}, {"atoms": "Hf6–O7", "group": "OH", "length_ang": 2.113, "bond_order": 0.61, "charge": -0.9, "hydrogen_bonds_accepted": 1}, {"atoms": "Hf6–O8", "group": "OH", "length_ang": 2.098, "bond_order": 0.62, "charge": -0.87, "hydrogen_bonds_accepted": 1}, {"atoms": "Hf6–O9", "group": "OH", "length_ang": 2.046, "bond_order": 0.77, "charge": -0.91, "hydrogen_bonds_accepted": 0}, {"atoms": "Hf6–O12", "group": "OH₂", "length_ang": 2.29, "bond_order": 0.34, "charge": -0.74, "hydrogen_bonds_accepted": 0}, {"atoms": "Hf6–O13", "group": "OH", "length_ang": 2.157, "bond_order": 0.5, "charge": -0.84, "hydrogen_bonds_accepted": 2}, {"atoms": "Hf6–O14", "group": "OH", "length_ang": 2.048, "bond_order": 0.78, "charge": -0.9, "hydrogen_bonds_accepted": 0}]}], "barrier": {"at_25_C_kJ_per_mol": {"ωB97M-V": 50.9, "PBE0-D3(BJ)": 50.2, "r²SCAN-D4": 46.4, "LC-ωPBE-D3(BJ)": 53.3, "ωB97M-V in C-PCM": 42.0}, "range_over_the_methods_kJ_per_mol": 11.3, "that_range_as_percent_of_ωB97M-V's_barrier": 22, "by_ωB97M-V_it_runs": "from the reactants' complex to saddle 1", "its_parts_by_ωB97M-V_kJ_per_mol": {"energy_in_a_vacuum": 27.3, "the_continuum": 22.9, "zero_point_energy": -1.0, "thermal_enthalpy": -2.1, "minus_T_times_entropy": 3.9}, "the_same_rise_by_the_structures'_B3LYP-D4_kJ_per_mol": 52.7}, "rates": [{"celsius": 25, "barrier_by_ωB97M-V_kJ_per_mol": 50.9, "log10_of_the_rate_per_second_with_1_mol_per_L_of_etchant": {"ωB97M-V": 3.9, "PBE0-D3(BJ)": 4.0, "r²SCAN-D4": 4.7, "LC-ωPBE-D3(BJ)": 3.5, "ωB97M-V in C-PCM": 5.4}}, {"celsius": 80, "barrier_by_ωB97M-V_kJ_per_mol": 51.4, "log10_of_the_rate_per_second_with_1_mol_per_L_of_etchant": {"ωB97M-V": 5.3, "PBE0-D3(BJ)": 5.4, "r²SCAN-D4": 5.9, "LC-ωPBE-D3(BJ)": 4.9, "ωB97M-V in C-PCM": 6.6}}], "net_reaction": {"about": "That bond's reaction with the neutral reagent, between separate molecules in the continuum with no explicit water, each at 1 mol/L but for water, which is pure. Against eight measured equilibria, ωB97M-V's net reactions are 28 kJ/mol (109%) too favourable for the four in which HF replaces a borate's OH, and 6 (47%) off on average for the rest.", "smiles": "O + [OH][Hf]([OH])([OH])[O][Hf]([OH])([OH])[OH] >> [OH][Hf]([OH])([OH])[OH] + [OH][Hf]([OH])([OH])[OH]", "free_energy_at_25_C_kJ_per_mol": {"ωB97M-V": 4.7, "PBE0-D3(BJ)": 6.4, "r²SCAN-D4": 6.4, "LC-ωPBE-D3(BJ)": 4.1, "CCSD(T)": 12.6, "ωB97M-V in C-PCM": 1.8}, "energy_without_thermal_terms_by_ωB97M-V_kJ_per_mol": 36.6}, "starts_in_the_search": 11519, "series": ["M(OH)₃–OM(OH)₃, in which what changes is the element M", "Hf(OH)₃ bound to a metal through O, in which what changes is the group that leaves", "Hf(OH)₃–OHf(OH)₃ with each etchant"], "structures_ang": {"the separate cluster": ["O -1.800 1.002 2.934", "Hf -0.548 -0.175 1.911", "O -1.511 -1.560 0.855", "O 0.728 -0.978 3.224", "O 0.408 0.819 0.498", "Hf 0.603 0.547 -1.441", "O 2.437 0.015 -1.981", "O -0.698 -0.933 -1.832", "O 0.066 2.229 -2.377", "H -2.575 1.449 2.565", "H -1.360 -1.530 -0.115", "H 1.362 -1.684 3.034", "H 3.184 -0.222 -1.414", "H -0.691 -1.492 -2.621", "H 0.396 2.512 -3.241"], "the reactants' complex": ["O 2.229 2.066 -2.325", "Hf 1.170 0.560 -1.458", "O 2.465 -0.978 -1.814", "O 1.953 1.095 0.454", "O -0.083 -0.700 -0.170", "Hf -1.548 -0.470 1.421", "O -0.142 1.293 1.980", "O -2.687 0.222 2.959", "O -2.743 -2.022 0.900", "O -2.647 -0.104 -2.565", "O 1.857 -2.900 0.018", "O -0.487 2.082 -1.115", "O -0.280 -1.623 2.600", "O -2.422 0.899 0.036", "O 0.045 0.156 -3.163", "O 2.347 -1.103 2.143", "H 2.761 2.716 -1.847", "H 2.747 -1.243 -2.701", "H 2.603 1.808 0.517", "H 0.706 1.298 1.419", "H -2.470 0.981 3.516", "H -3.431 -1.937 0.226", "H -1.694 -0.028 -2.818", "H 0.363 -1.568 -0.087", "H 2.159 -2.317 -0.722", "H -0.531 2.176 1.891", "H -0.795 2.535 -1.915", "H -1.318 1.685 -0.659", "H 2.295 -0.310 1.560", "H -3.134 1.474 0.350", "H -2.662 0.222 -1.636", "H 0.320 -0.567 -3.744", "H 1.400 -1.273 2.391", "H -0.482 -1.728 3.540", "H 2.134 -2.396 0.816"], "saddle 1": ["O 1.752 3.067 -1.719", "Hf 1.715 1.099 -1.183", "O 0.187 -2.101 -2.986", "O 2.289 1.257 0.852", "O -0.235 1.411 -0.397", "Hf -1.666 0.105 1.880", "O -0.469 -1.505 1.187", "O -1.463 -0.306 3.875", "O -3.496 -0.789 2.018", "O -1.754 -2.561 -1.005", "O 3.687 0.712 -1.637", "O 1.325 -1.089 -0.635", "O 0.340 1.054 2.486", "O -2.340 2.037 1.853", "O 1.068 0.357 -3.040", "O -2.361 0.031 -0.331", "H 2.547 3.468 -2.096", "H 0.717 -2.694 -3.538", "H 3.141 0.921 1.159", "H -0.067 -2.047 1.881", "H -2.136 -0.808 4.353", "H -3.838 -1.109 2.863", "H -1.098 -2.476 -1.730", "H 0.503 -1.165 -3.179", "H 4.418 0.827 -1.016", "H -0.485 2.321 -0.188", "H 0.650 -1.239 0.109", "H 1.014 -1.643 -1.383", "H 0.672 0.714 3.330", "H -1.753 2.797 1.749", "H -1.238 -2.385 -0.182", "H 1.074 0.935 -3.815", "H 1.144 1.113 1.845", "H -1.576 0.567 -0.663", "H -2.269 -0.876 -0.715"], "the products' complex": ["O 0.673 1.280 -1.756", "Hf -0.950 2.570 -0.854", "O 0.194 2.290 0.892", "O -0.058 4.350 -1.247", "O -2.644 3.330 -0.025", "Hf 1.438 -1.706 0.705", "O 0.289 -2.959 1.959", "O 2.311 -0.029 -0.204", "O 2.155 -3.063 -0.649", "O -0.180 -0.959 -3.032", "O -1.611 -1.448 3.041", "O 0.524 -0.043 1.986", "O -0.388 -1.576 -0.436", "O 3.028 -1.954 1.971", "O -1.801 0.555 -0.186", "O -1.737 2.349 -2.734", "H 1.319 0.807 -1.134", "H 1.059 2.718 0.949", "H 0.453 4.843 -0.591", "H 0.750 -3.429 2.667", "H 2.694 0.657 0.362", "H 1.649 -3.273 -1.446", "H 0.546 -1.460 -3.434", "H -0.983 -2.122 2.644", "H -0.246 -1.298 -2.094", "H -3.327 2.806 0.414", "H -2.373 -1.429 2.444", "H -0.318 -0.317 2.416", "H 0.375 0.869 1.562", "H 3.054 -2.500 2.768", "H -1.338 1.863 -3.467", "H -2.695 0.344 -0.492", "H -0.985 -2.333 -0.348", "H -1.247 -0.303 -0.275", "H 0.371 0.568 -2.376"]}, "run_times": ["search by a learned potential (OrbMol-v2) plus a model of solvation (35 atoms): 823 s on 32 vCPUs (Intel Xeon).", "convergence of saddles, with the descents to their ends, by B3LYP-D4 in C-PCM water, in PySCF, 4 runs (35 atoms): 783 to 1,619 s each on 16 vCPUs (AMD EPYC).", "relaxation of the lowest candidates by B3LYP-D4 in C-PCM water, in PySCF, 4 runs (35 atoms): 432 to 1,209 s each on 16 vCPUs (AMD EPYC, Intel Xeon).", "search by a learned potential (OrbMol-v2) plus a model of solvation, 5 runs (15 to 35 atoms): 150 to 803 s each on 16 vCPUs (AMD EPYC, Intel Xeon).", "vibrations by B3LYP-D4 in C-PCM water, in PySCF, 3 runs (35 atoms): 1,622 to 2,123 s each on 32 vCPUs (AMD EPYC, Intel Xeon).", "def2-TZVPD single points in PySCF, in four functionals in SMD water, and in ωB97M-V also in C-PCM and a vacuum, 6 runs (35 atoms): 1,551 to 2,134 s each on 8 vCPUs (AMD EPYC, Intel Xeon).", "relaxation of the lowest candidates by B3LYP-D4 in C-PCM water, in PySCF (15 atoms): 427 s on 8 vCPUs (AMD EPYC).", "vibrations by B3LYP-D4 in C-PCM water, in PySCF, 2 runs (15 to 20 atoms): 311 to 323 s each on 16 vCPUs (AMD EPYC).", "relaxation of the lowest candidates by B3LYP-D4 in C-PCM water, in PySCF, 3 runs (3 to 20 atoms): 17 to 267 s each on 4 vCPUs (AMD EPYC).", "search by a learned potential (OrbMol-v2) plus a model of solvation, 2 runs (3 to 9 atoms): 10 to 290 s each on 4 vCPUs (AMD EPYC).", "vibrations by B3LYP-D4 in C-PCM water, in PySCF, 2 runs (3 to 9 atoms): 7 to 174 s each on 4 vCPUs (AMD EPYC).", "def2-TZVPD single points in PySCF, in four functionals in SMD water, and in ωB97M-V also in C-PCM and a vacuum, 4 runs (3 to 20 atoms): 18 to 422 s each on 4 vCPUs (AMD EPYC)."]}